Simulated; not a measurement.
{"formula": "Na3VOS3", "space_group": "Cmc2_1", "property": "band gap under pressure", "method": {"name": "r²SCAN, from cells of slightly less and more volume with the shape and atoms relaxed, at 0 K", "program": "dft", "known_error": "In our tests of r²SCAN on nine mostly stiff crystals without moments, the gap's dE/d ln V was on average 1.0 eV from the measured one and its dE/dP 7 meV per GPa, though a soft crystal's error per GPa can be many times that."}, "notes": ["The remaining notes are on the crystal's structure and ground state.", "In our tests on thirteen oxides of pentavalent V, the gap in r²SCAN was from 13% narrower than the measured one to 30% wider, and more often wider."], "caution": "Some of these results are doubtful; see the notes after them.", "values": {"gap_slope_with_pressure_meV_per_GPa": 2.3, "gap_slope_with_log_volume_eV": -0.07, "least_direct_gap_slope_with_log_volume_eV": -0.09, "hydrostatic_bulk_modulus_GPa": 30.1}, "structure": {"cell": {"a": 9.652, "b": 11.871, "c": 5.87}, "sites": [["Na", "4a", 0, 0.1186, 0], ["Na", "8b", 0.2065, 0.3794, 0.02], ["V", "4a", 0, 0.2965, 0.419], ["O", "4a", 0, 0.3014, 0.1374], ["S", "4a", 0, 0.1187, 0.5158], ["S", "8b", 0.1895, 0.376, 0.5344]], "relaxed_in": "r²SCAN", "starting_structure": "a measured one from the Crystallography Open Database"}, "ground_state": {"method": "r²SCAN", "program": "dft", "energy_above_hull_meV_per_atom": 0, "band_gap_eV": 2.18, "magnetic_order": "none"}, "notes_on_the_results": {"notes": ["With 2% less and more volume (steps of 0.02 in ln V), and the shape and atoms relaxed, the pressure changes by +0.63 and −0.57 GPa, which is a bulk modulus of 30.1 GPa. Each 1% of volume changes a by 0.28%, b by 0.35% and c by 0.37%.", "The r²SCAN gap changes by +1 meV when squeezed and by −1 meV when stretched, so dE/d ln V is −0.07 eV and dE/dP is 2.3 meV per GPa.", "The least direct gap changes by +1 meV when squeezed and by −2 meV when stretched, so its dE/d ln V is −0.09 eV and its dE/dP is 3.0 meV per GPa.", "A slope of under 1 eV in the volume is within the method's error, so even its sign is unsure."]}, "run_times": {"this_property": ["r²SCAN relaxation in a fixed cell, 6 runs (16 atoms, 120 k-points): from 9 s (1 step) to 33 s (5 steps) on 16 vCPUs (AMD EPYC), summing to 2.3 min.", "r²SCAN single point with band energies, 3 runs (16 atoms, 32 k-points, bands at 39 k-points): 10 to 14 s each on 16 vCPUs (AMD EPYC), summing to 37 s.", "Together these used 47 vCPU-minutes."]}}